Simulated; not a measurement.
{"formula": "AgF", "space_group": "Fm-3m", "property": "Seebeck coefficient against doping and temperature", "of": {"carriers": "electrons"}, "method": {"name": "Boltzmann equation at a constant relaxation time, on HSE06's bands with spin–orbit coupling, as our own script fitted them to its levels and r²SCAN's", "program": "The DFT code and BoltzTraP2 26.3.1", "known_error": "In our tests on five undoped semimetals at 300 K, it had the wrong sign in two, and missed the measured coefficients by 8 to 79 μV/K, while it gave another, Fe₂VAl, a false gap of about 1 eV. In later tests with the DFT code on ScAs and WSi₂, whose bands overlap by over 1 eV, it had the right signs, and missed their small coefficients by up to 7 μV/K. In our tests on 16 doped crystals with gaps under 1 eV in r²SCAN, it missed 66 measured coefficients by 20 μV/K in the median, and nine in ten by under 70."}, "notes": ["BoltzTraP2 interpolated the bands from 217 k-points that symmetry leaves distinct, and misses further points near the edges by about 1 meV.", "Each mass is that of one parabolic band with as many electrons and the same conductivity or Seebeck coefficient. Those are of the electrons alone, and count the undoped crystal's own among them.", "While one sign of carrier conducts, the coefficient depends on how the relaxation time changes with energy, and not on its length. The second set of values has scattering in proportion to the density of states, which in doped crystals missed measurements by more, nearly always falling short, and sometimes had the wrong sign.", "The highest power factor is sought among the dopings of 10¹⁷ to 10²¹ per cm³ that give the coefficient the carriers' own sign, and leave the Fermi level within 0.5 eV of the gap.", "Doping only moves the Fermi level in the static crystal's bands, which is crude at 10²¹ per cm³. Phonon drag and polarons are left out, and whether the crystal can be so doped or so heated isn't calculated.", "The remaining notes are on the crystal's structure and ground state.", "A real form can lie above another if it is made at high pressure or temperature. DFT can also misrank two forms, as r²SCAN puts rutile above anatase, and hcp Co above bcc.", "r²SCAN puts Cu's and Ag's filled d levels too high, so such a compound's gap is typically 1 to 2 eV too narrow, and can close."], "caution": "Some of these results are doubtful; see the notes after them.", "structure": {"cell": {"a": 4.921}, "sites": [["Ag", "4a", 0, 0, 0], ["F", "4b", 0.5, 0.5, 0.5]], "relaxed_in": "r²SCAN", "starting_structure": "a measured one from the Crystallography Open Database"}, "values": {"net_doping_per_cm3": [1e+18, 1e+19, 1e+20, 1e+21], "seebeck_coefficient_microvolt_per_K": {"300 K": [-384, -195, -59, null], "600 K": [-474, -279, -110, null], "900 K": [-521, -330, -149, null]}, "seebeck_coefficient_with_scattering_by_density_of_states_microvolt_per_K": {"300 K": [-336, -155, -39, null], "600 K": [-427, -235, -78, null], "900 K": [-479, -284, -112, null]}, "conductivity_over_relaxation_time_1e18_per_ohm_m_s": {"300 K": [0.065, 0.65, 6.4, null], "600 K": [0.064, 0.64, 6.3, null], "900 K": [0.064, 0.64, 6.3, null]}, "undoped_seebeck_coefficient_microvolt_per_K": {"900 K": -350}, "undoped_seebeck_coefficient_with_scattering_by_density_of_states_microvolt_per_K": {"900 K": -670}, "undoped_conductivity_over_relaxation_time_1e18_per_ohm_m_s": {"900 K": 0.0084}, "undoped_carriers_of_each_sign_per_cm3": {"900 K": 1e+17}, "fermi_level_above_the_conduction_band_bottom_eV": {"300 K": [-0.05, 0.02, 0.18, null], "600 K": [-0.15, -0.03, 0.17, null], "900 K": [-0.28, -0.09, 0.15, null]}, "conductivity_mass_in_electron_masses": {"300 K": [0.43, 0.43, 0.44, null], "600 K": [0.44, 0.44, 0.45, null], "900 K": [0.44, 0.44, 0.45, null]}, "seebeck_mass_in_electron_masses": {"300 K": [0.43, 0.43, 0.43, null], "600 K": [0.43, 0.43, 0.43, null], "900 K": [0.43, 0.43, 0.44, null]}, "highest_power_factor_over_relaxation_time_1e10_W_per_m_K2_s": {"300 K": 2.7, "600 K": 7.7, "900 K": 14}, "doping_at_that_power_factor_per_cm3": {"300 K": 3e+19, "600 K": 7e+19, "900 K": 1e+20}, "seebeck_coefficient_at_that_power_factor_microvolt_per_K": {"300 K": -127, "600 K": -131, "900 K": -132}, "gap_of_these_bands_eV": 1.31}, "ground_state": {"method": "r²SCAN", "program": "dft", "energy_above_hull_meV_per_atom": 20, "magnetic_order": "none"}, "notes_on_the_results": {"notes": ["The bands are r²SCAN's, corrected by a fit to HSE06's own levels at 64 k-points. Near the edges the fit misses a point that is left out of it by about 2 meV, on average.", "The bands have a gap of 1.31 eV, against an overlap of 0.07 eV in r²SCAN with spin–orbit coupling.", "Within 0.3 eV of their bottom, the conduction bands have minima at Γ (one valley).", "If the real crystal has a gap, even HSE06 may leave it too narrow or closed, since the structure was relaxed without one, which can move the bonds that set it.", "The undoped values hang on the gap, and the coefficient above all on the assumption that electrons and holes have the same relaxation time. At 900 K the coefficient can be tens of μV/K off, since the sums count no state over 18 kT from the Fermi level. At 300 and 600 K the gap is too wide for the sums to give them.", "A null Seebeck coefficient at one doping is where the Fermi level would lie over 0.5 eV beyond the gap, which wasn't calculated.", "The remaining notes are on the crystal's structure and ground state.", "The crystal lies 20 meV per atom above another structure of this formula, one from our own calculations in space group P6_3/mmc."]}, "run_times": {"this_property": ["r²SCAN+SOC single point with band energies, 6 runs (2 atoms, 12×12×12 k-mesh): from 5 s (bands at 4 k-points) to 12 s (bands at 184 k-points) on 4 vCPUs (AMD EPYC), summing to 46 s.", "Gaussian-process model of a hybrid's correction to the bands, 3 runs: 1 to 2 s each on 4 vCPUs (AMD EPYC), summing to 4 s.", "HSE06+SOC single point with band energies, 2 runs (2 atoms, 6×6×6 k-mesh, light settings): 8 s (bands at 20 k-points) and 13 s (bands at 28 k-points) on 16 vCPUs (AMD EPYC).", "BoltzTraP2, band interpolation and Boltzmann transport (2 atoms, 4 bands, 217 irreducible k-points): 9 s on 4 vCPUs (AMD EPYC).", "BoltzTraP2, band interpolation and search for valleys (2 atoms, 4 bands, 217 irreducible k-points): 5 s on 4 vCPUs (AMD EPYC).", "Together these used 9.9 vCPU-minutes."]}}